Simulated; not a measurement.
{"material": "amorphous SiO₂/largely crystalline HfO₂ with an oxide layer of 75% Al and 25% Ag", "family": "dipole layers between amorphous silica and largely crystalline hafnia", "design": {"dopant": "Al", "codopant": "Ag", "share": 25}, "added_cations_1e14_per_cm2": {"Ag": 1.81, "Al": 5.44}, "method": "Learned potentials made this structure. NEP89 quenched the two films, and PET-MAD relaxed them, and then, with every mass set to 25 u, melted the middle of the stack at 5000 K, held it at 3200 K for 4.5 ps, cooled it to 1400 K in 9 ps and then to 100 K, and relaxed it. r²SCAN at 500 eV (PAW, Γ point, dipole correction) then relaxed it for up to 12 steps, towards 0.12 eV/Å. Atoms tagged 0 stayed where the potentials put them, and those tagged 2 moved as one body. The undoped stacks' and crystalline oxides' values were calculated beforehand in the DFT code, with the same PAW files. A threshold shift is the vacuum step of a blank, which is the same stack with a layer of HfO₂, less this stack's.", "check_against_measurements": "This method missed its check: for six elements, differences between mean shifts were 0.32 V off, where 0.25 was allowed and predicting no change gives 0.44. That supports a large change's direction, and not its size. The other quantities are unchecked. No measured shift was compared for Ag. Measured with Al alone, in other stacks: +40 mV for each 10¹⁴/cm² (Suarez-Segovia et al., IEEE Electron Device Letters), and +0.12 V for 0.56 nm of its oxide (Zheng et al., IEEE Transactions on Electron Devices, 2022).", "limits": "There is no silicon channel, gate metal or fixed charge, and the layer was put at the interface by hand. The potentials have no explicit long-range electrostatics. PET-MAD's energies favour large dipoles more than r²SCAN's do, so it probably exaggerates differences between layers. The slab's free faces can set its gap. The melt's height is fixed by an assumed volume for each oxide, which the added thickness mostly repeats.", "note": "This is one small glass. Its step scatters from glass to glass by 0.6 to 1.2 V, depending on the layer, so only the mean of many is a prediction. A state's shares are as the DFT code divides it among the atoms, and another division would give other shares.", "zero_of_the_shifts": "The blank only adds HfO₂ to HfO₂, which should shift nothing, yet its vacuum step lies 0.26 ± 0.05 V from that of the stack with no layer, for an unknown cause. So the zero of these shifts is unsure by about that much, and those from the blank were mostly more negative than the measured ones.", "threshold_shift_of_all_cells_V": {"mean": -0.353, "standard_error": 0.078, "cells": 125, "mean_from_the_stack_with_no_layer": -0.095}, "r2SCAN": {"vacuum_step_hafnia_less_silica_eV": -2.155, "slab_gap_eV": 3.002, "highest_filled_state_shares": {"O": 0.48, "Si": 0.01, "Hf": 0.01, "Al": 0.0, "Ag": 0.49}, "lowest_empty_state_shares": {"O": 0.41, "Si": 0.0, "Hf": 0.59, "Al": 0.0, "Ag": 0.0}, "threshold_shift_V": 1.052, "largest_force_left_eV_per_angstrom": 0.619, "dopants": {"Ag": {"effective_coordination_number": 3.27, "oxygen_bond_angstrom": 2.347, "share_of_its_oxygens_on_Si": 0.5, "share_of_its_oxygens_on_Hf": 0.75}, "Al": {"effective_coordination_number": 3.96, "oxygen_bond_angstrom": 1.79, "share_of_its_oxygens_on_Si": 0.39, "share_of_its_oxygens_on_Hf": 0.65}}, "Si_O_Si_bridges": 40, "oxygens_on_one_Si": 16, "O_O_bonds": 0}, "structure_from_the_learned_potentials": {"cell_angstrom": [10.5, 10.5, 28.0], "elements": "O Si O Si O O Si Si O Si O Si O O O O Si O O O O Si Si O O O Si O O O O O Si O O O O Si O O O O Si O O Si Si Si O O O Si O O Si O O O O O O Si Si O O O O O Si Si Si Si O O O O O Hf O Hf O Hf O O O O Hf O O O Hf O O O Hf Hf O O O O O Hf O O O Hf O O O O O Hf Hf Hf Hf Hf Hf O O Hf O O O O Hf Hf O Hf O O Hf O Hf O O O O Hf Hf Hf O O O O Al Ag Al O Al O O O O O O O Al O Ag Al O Al", "tags": "110001111000001110101000011001101010100010010100000011001001111111111100121211121111221212211211111221221222122112122122212212122222111122121211111111111111111111", "positions_angstrom": [[2.998, 10.065, 12.96], [7.641, 9.936, 11.466], [5.775, 4.204, 5.318], [0.482, 7.724, 5.961], [7.397, 4.171, 7.327], [2.838, 3.636, 9.724], [6.103, 7.937, 13.411], [4.686, 6.249, 16.031], [7.798, 0.752, 12.33], [7.151, 4.893, 5.881], [1.87, 5.605, 8.196], [2.647, 4.184, 8.206], [4.549, 8.046, 6.219], [10.038, 4.964, 7.192], [6.932, 2.676, 9.402], [6.896, 5.209, 10.163], [5.87, 6.355, 9.698], [0.224, 9.252, 5.416], [7.887, 7.622, 9.391], [6.677, 8.81, 7.332], [7.067, 8.655, 12.316], [1.114, 0.074, 5.869], [10.056, 5.0, 5.561], [2.691, 8.866, 8.122], [0.391, 0.531, 7.237], [1.045, 6.223, 13.516], [3.488, 3.472, 11.247], [0.072, 7.45, 7.536], [1.223, 1.496, 5.088], [10.192, 6.114, 9.689], [0.856, 0.473, 11.731], [8.544, 4.627, 5.057], [2.351, 9.045, 9.668], [0.797, 4.043, 5.081], [3.085, 1.977, 11.785], [3.434, 2.932, 5.372], [7.053, 10.055, 9.917], [5.918, 7.465, 6.85], [4.088, 4.281, 7.471], [10.306, 6.548, 5.079], [4.598, 7.653, 12.623], [8.363, 1.619, 7.422], [0.286, 5.98, 8.217], [7.794, 3.422, 11.79], [2.669, 10.062, 5.922], [6.656, 3.65, 10.696], [9.507, 0.617, 8.045], [7.537, 9.067, 8.677], [5.611, 6.534, 8.142], [2.092, 7.518, 5.909], [8.942, 9.605, 8.149], [4.738, 3.371, 6.275], [9.201, 9.322, 11.098], [9.897, 0.98, 9.6], [7.131, 2.637, 7.812], [1.788, 3.089, 7.334], [9.312, 6.681, 12.095], [5.706, 2.26, 7.045], [6.842, 6.506, 5.913], [5.13, 3.412, 11.192], [2.771, 7.833, 10.655], [10.435, 10.309, 10.596], [4.217, 7.301, 11.084], [4.448, 5.818, 10.468], [2.776, 4.422, 12.325], [0.737, 9.131, 9.807], [5.516, 9.094, 14.404], [2.978, 10.391, 10.285], [2.526, 0.501, 11.749], [10.067, 6.898, 13.539], [1.808, 2.898, 5.697], [3.081, 8.616, 6.556], [0.085, 3.485, 13.131], [1.978, 9.034, 22.939], [8.87, 5.318, 19.316], [5.478, 9.032, 22.935], [6.843, 3.306, 18.168], [0.212, 6.516, 18.806], [9.416, 1.052, 14.526], [3.729, 2.635, 22.502], [2.043, 5.485, 19.309], [3.548, 1.648, 18.836], [5.453, 0.613, 19.223], [10.157, 8.526, 13.702], [3.731, 4.104, 21.111], [7.231, 4.103, 21.12], [5.364, 9.517, 17.452], [1.987, 6.591, 22.884], [5.545, 7.242, 17.08], [0.228, 4.107, 21.123], [7.228, 2.63, 22.506], [9.181, 7.775, 18.596], [3.871, 8.919, 16.234], [8.978, 6.59, 22.891], [3.608, 6.844, 18.832], [0.22, 1.282, 18.707], [6.62, 6.637, 14.19], [7.966, 3.788, 14.686], [1.954, 4.013, 15.264], [1.982, 3.783, 22.931], [7.232, 1.378, 20.92], [2.263, 9.54, 17.329], [3.737, 6.633, 20.925], [0.221, 1.381, 20.925], [3.988, 8.759, 18.72], [5.481, 5.222, 21.408], [0.226, 9.353, 21.126], [7.231, 6.631, 20.929], [6.901, 8.649, 18.534], [3.727, 9.352, 21.119], [8.976, 3.782, 22.939], [10.216, 9.854, 15.119], [3.407, 8.644, 14.318], [3.73, 7.884, 22.512], [8.805, 2.637, 13.373], [0.228, 7.886, 22.519], [8.978, 5.223, 21.415], [1.997, 0.205, 19.283], [5.48, 1.339, 22.871], [7.229, 7.883, 22.516], [3.727, 1.378, 20.92], [8.942, 0.099, 19.181], [7.231, 9.35, 21.121], [5.48, 6.588, 22.885], [2.064, 4.238, 17.124], [0.227, 2.635, 22.509], [5.472, 5.567, 19.105], [5.48, 10.466, 21.402], [0.231, 6.633, 20.934], [8.976, 9.034, 22.943], [1.977, 10.47, 21.408], [5.476, 3.781, 22.932], [7.284, 6.692, 18.592], [7.874, 5.533, 16.998], [9.246, 6.252, 14.751], [8.88, 9.079, 16.277], [1.977, 1.343, 22.876], [8.977, 10.47, 21.409], [7.313, 1.498, 18.735], [1.982, 5.223, 21.409], [9.222, 2.572, 18.25], [8.975, 1.34, 22.882], [3.754, 0.547, 17.266], [3.41, 5.832, 17.098], [5.483, 4.257, 17.714], [10.196, 4.455, 11.192], [8.904, 4.275, 17.818], [7.064, 0.288, 17.2], [1.522, 4.518, 13.573], [0.126, 4.951, 17.482], [1.672, 9.209, 15.381], [3.993, 3.391, 17.958], [3.853, 6.725, 14.783], [0.484, 0.129, 17.138], [1.674, 2.592, 18.304], [1.665, 7.784, 18.215], [7.728, 5.495, 15.078], [5.53, 4.868, 16.062], [7.282, 0.083, 14.646], [8.469, 9.319, 17.927], [5.519, 7.878, 10.275], [9.204, 7.354, 10.528]]}, "structure_after_r2SCAN": {"cell_angstrom": [10.5, 10.5, 28.0], "elements": "O Si O Si O O Si Si O Si O Si O O O O Si O O O O Si Si O O O Si O O O O O Si O O O O Si O O O O Si O O Si Si Si O O O Si O O Si O O O O O O Si Si O O O O O Si Si Si Si O O O O O Hf O Hf O Hf O O O O Hf O O O Hf O O O Hf Hf O O O O O Hf O O O Hf O O O O O Hf Hf Hf Hf Hf Hf O O Hf O O O O Hf Hf O Hf O O Hf O Hf O O O O Hf Hf Hf O O O O Al Ag Al O Al O O O O O O O Al O Ag Al O Al", "tags": "110001111000001110101000011001101010100010010100000011001001111111111100121211121111221212211211111221221222122112122122212212122222111122121211111111111111111111", "positions_angstrom": [[2.814, 9.909, 12.928], [7.515, 9.998, 11.457], [5.775, 4.204, 5.318], [0.482, 7.724, 5.961], [7.397, 4.171, 7.327], [2.804, 3.591, 9.711], [5.868, 8.03, 13.437], [4.306, 5.964, 15.742], [7.711, 0.825, 12.318], [7.151, 4.893, 5.881], [1.87, 5.605, 8.196], [2.647, 4.184, 8.206], [4.549, 8.046, 6.219], [10.038, 4.964, 7.192], [6.927, 2.669, 9.41], [6.828, 5.184, 10.148], [5.815, 6.335, 9.692], [0.224, 9.252, 5.416], [7.89, 7.631, 9.378], [6.677, 8.81, 7.332], [6.811, 8.871, 12.407], [1.114, 0.074, 5.869], [10.056, 5.0, 5.561], [2.691, 8.866, 8.122], [0.391, 0.531, 7.237], [1.116, 6.677, 13.408], [3.412, 3.434, 11.24], [0.072, 7.45, 7.536], [1.223, 1.496, 5.088], [10.191, 6.126, 9.674], [0.746, 0.494, 11.755], [8.544, 4.627, 5.057], [2.271, 9.053, 9.649], [0.797, 4.043, 5.081], [2.993, 1.954, 11.843], [3.434, 2.932, 5.372], [6.974, 10.067, 9.885], [5.918, 7.465, 6.85], [4.088, 4.281, 7.471], [10.306, 6.548, 5.079], [4.436, 7.728, 12.573], [8.363, 1.619, 7.422], [0.286, 5.98, 8.217], [7.69, 3.475, 11.823], [2.669, 10.062, 5.922], [6.577, 3.637, 10.685], [9.507, 0.617, 8.045], [7.537, 9.067, 8.677], [5.611, 6.534, 8.142], [2.092, 7.518, 5.909], [8.942, 9.605, 8.149], [4.738, 3.371, 6.275], [9.069, 9.374, 11.064], [9.879, 1.002, 9.596], [7.131, 2.637, 7.812], [1.788, 3.089, 7.334], [9.285, 6.696, 11.998], [5.706, 2.26, 7.045], [6.842, 6.506, 5.913], [5.057, 3.369, 11.184], [2.709, 7.818, 10.598], [10.347, 10.32, 10.612], [4.162, 7.311, 11.034], [4.38, 5.822, 10.427], [2.715, 4.486, 12.228], [0.646, 9.1, 9.853], [5.207, 8.959, 14.592], [2.852, 10.405, 10.294], [2.42, 0.465, 11.789], [9.984, 7.132, 13.381], [1.808, 2.898, 5.697], [3.081, 8.616, 6.556], [-0.018, 3.922, 13.002], [1.497, 8.97, 22.56], [8.413, 5.231, 18.948], [4.997, 8.968, 22.556], [6.574, 3.344, 17.846], [-0.257, 6.336, 18.442], [9.514, 1.349, 14.434], [3.248, 2.57, 22.122], [1.566, 5.304, 18.926], [3.191, 1.374, 18.407], [5.023, 0.637, 18.931], [9.917, 8.733, 13.402], [3.25, 4.04, 20.731], [6.75, 4.038, 20.74], [4.965, 9.241, 16.669], [1.506, 6.527, 22.505], [5.177, 7.019, 16.731], [-0.253, 4.043, 20.744], [6.747, 2.566, 22.127], [8.805, 7.702, 18.22], [3.187, 8.311, 15.955], [8.497, 6.526, 22.512], [3.18, 6.812, 18.456], [-0.245, 1.18, 18.369], [6.562, 6.707, 14.007], [8.03, 3.964, 14.77], [1.698, 4.161, 15.062], [1.501, 3.718, 22.552], [6.751, 1.313, 20.541], [1.824, 9.353, 17.041], [3.256, 6.568, 20.546], [-0.26, 1.316, 20.546], [3.726, 8.656, 18.304], [5.0, 5.157, 21.028], [-0.255, 9.288, 20.746], [6.75, 6.566, 20.55], [6.543, 8.665, 17.924], [3.246, 9.288, 20.74], [8.495, 3.717, 22.56], [9.823, 9.988, 14.895], [2.686, 8.188, 14.029], [3.249, 7.819, 22.133], [8.849, 2.884, 13.377], [-0.253, 7.821, 22.14], [8.497, 5.158, 21.036], [1.574, 0.062, 18.922], [4.999, 1.274, 22.492], [6.748, 7.818, 22.136], [3.246, 1.313, 20.54], [8.401, 0.033, 18.781], [6.75, 9.285, 20.742], [4.999, 6.524, 22.506], [1.64, 4.114, 16.945], [-0.254, 2.57, 22.13], [5.047, 5.47, 18.796], [4.998, 10.402, 21.023], [-0.25, 6.569, 20.554], [8.495, 8.969, 22.564], [1.496, 10.405, 21.029], [4.995, 3.716, 22.553], [6.819, 6.69, 18.23], [7.538, 5.647, 16.688], [9.295, 6.448, 14.651], [8.26, 9.256, 15.806], [1.496, 1.278, 22.497], [8.496, 10.405, 21.03], [6.821, 1.396, 18.259], [1.5, 5.158, 21.03], [8.82, 2.446, 17.832], [8.494, 1.275, 22.503], [3.356, 0.242, 16.797], [3.038, 5.658, 16.823], [5.062, 4.116, 17.497], [9.962, 4.276, 10.869], [8.356, 4.138, 17.385], [6.279, 0.492, 16.62], [1.501, 4.795, 13.436], [-0.325, 4.781, 17.143], [1.206, 9.222, 15.128], [3.617, 3.197, 17.771], [3.631, 6.366, 14.388], [-0.119, -0.238, 16.99], [1.265, 2.308, 17.766], [1.254, 7.637, 17.994], [7.733, 5.71, 14.896], [5.121, 4.595, 15.831], [6.867, 0.617, 14.443], [8.22, 9.201, 17.531], [5.509, 7.856, 10.289], [9.24, 7.412, 10.445]]}, "run_times": ["melt and quench of 2 cells with the learned potential PET-MAD, 64 runs (162 atoms): 2,179 to 6,500 s each on 4 vCPUs (AMD EPYC, Intel Xeon).", "r²SCAN relaxation, 127 runs (162 atoms): 92 to 948 s each on 16 vCPUs (AMD EPYC, Intel Xeon).", "HSE06 single point, 4 runs (162 atoms): 328 to 1,134 s each on 16 vCPUs (AMD EPYC, Intel Xeon)."]}